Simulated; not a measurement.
{"formula": "Cs4Pa3O10", "space_group": "I4/mmm", "property": "lattice thermal conductivity", "of": {"temperature_K": 300}, "method": {"name": "the phonons' Boltzmann equation with three-phonon, four-phonon and isotope scattering but none by electrons, and wave-like tunnelling between branches, on forces from r²SCAN", "program": "The DFT code, phono3py 4.13 and FourPhonon 1.3, with our own scripts for the force constants", "known_error": "In our test on six metals, against the lattice's part in published calculations that have the electrons' scattering, three came within 15% and three were about 2 to 4 times too high, and four carbides and nitrides that we checked for their high values were 4 to 9 times too high."}, "notes": ["The crystal is taken as perfectly ordered, and any mixing of its elements on one kind of site, as in a solid solution, would usually lower the conductivity, and greatly if their masses differ widely.", "The conductivity is a mean over directions, for the perfect lattice as it is at 0 K, whether or not that survives to this temperature.", "The force constants were fitted to the forces in 68 randomly displaced supercells, without the long-range forces of Born charges, which need a gap.", "In r²SCAN the crystal has no gap, or one of under 0.1 eV. Heat that electrons carry, which is most of a good metal's, is left out, and so is their scattering of phonons. In our test, InAs, InSb and black phosphorus, whose calculated gaps are under 0.1 eV, came within 13% of their measured conductivities. Cu, TiC and θ-TaN came within 15% of the lattice's part in published calculations that have that scattering, but W was 4 times as high. Al was about 2 to 3.5 times as high as published even without it. TiN, HfN, TaC and NbC, which were checked for their high values, were 4 to 9 times as high as published lattice parts.", "The strongest bonds set the cubic forces' share, which says little of a loosely held atom.", "The carriers' medians are weighted by the heat that each mode carries, and that of the free path needn't be the product of the other two. These medians follow whichever modes still carry the heat, so more scattering can raise them.", "The carriers' speed along a direction is only its part that way, and the figures that name no direction are of the mean.", "Branches are counted from the lowest at each wavevector.", "The phonons' mesh has 486 wavevectors, and a listed mode's share of the heat is that of all its equivalent wavevectors together. The modes nearest Γ also stand for the longer waves that the mesh misses, so their shares, and those of the lowest frequencies, depend on the mesh.", "Tunnelling between branches is in the conductivity, and is left out of the shares of the heat and of the medians.", "An element's sites are numbered in the order in which the structure lists them.", "The heat capacity and the diffusivity too are the vibrations' alone.", "The supercells' electrons are smeared by 0.2 eV, which weakens any anomaly that comes from the Fermi surface.", "Pa is taken as one isotope, and the defects that radioactive decay leaves in a real crystal, which lower its conductivity, are left out.", "Wavevectors q are in the reciprocal axes of the conventional cell.", "The vibrations are calculated without spin–orbit coupling, which can shift them with such heavy atoms.", "The remaining notes are on the crystal's structure and ground state.", "Few compounds of Pa have been made, so a missing competing phase is likelier than usual."], "caution": "The crystal's structure or ground state is in some doubt; see the notes after the results.", "values": {"conductivity_W_per_m_K": 3.2, "conductivity_by_axis_W_per_m_K": {"a": 4.3, "b": 4.3, "c": 0.93}, "isotopically_pure_conductivity_W_per_m_K": 3.2, "conductivity_in_100_nm_grains_W_per_m_K": 2.5, "conductivity_by_axis_within_one_100_nm_grain_W_per_m_K": {"a": 3.4, "b": 3.4, "c": 0.65}, "frequency_below_which_heat_is_carried_in_100_nm_grains_cm-1": {"50%": 86, "90%": 286}, "percent_of_heat_by_the_lowest_three_branches_in_100_nm_grains": 29, "lattice_thermal_diffusivity_mm2_per_s": 1.6, "isochoric_heat_capacity_MJ_per_m3_K": 1.95, "heat_carriers": {"median_free_path_nm": 13, "median_speed_km_per_s": 2.3, "median_lifetime_ps": 7.5, "percent_of_heat_capacity_that_carries_half_the_heat": 2.6}, "heat_carriers_along_the_best_direction": {"median_speed_km_per_s": 1.9, "median_lifetime_ps": 6.7, "percent_of_heat_capacity_that_carries_half_the_heat": 1.5}, "heat_carriers_along_the_worst_direction": {"median_speed_km_per_s": 1.2, "median_lifetime_ps": 30, "percent_of_heat_capacity_that_carries_half_the_heat": 0.1}, "frequency_below_which_heat_is_carried_cm-1": {"50%": 58, "90%": 260}, "percent_of_heat_by_frequency_cm-1": {"0 to 50": 44, "50 to 100": 20, "100 to 150": 19, "150 to 200": 4, "200 to 250": 3, "250 to 300": 4, "300 to 350": 3, "over 350": 4}, "percent_of_heat_by_branch": {"1": 20, "2": 13, "3": 5, "4": 9, "5": 5, "6": 2, "7 to 51": 46}, "modes_that_carry_the_most_heat": [{"branch": 4, "at": "q = (1/9, 0, 1/3)", "equivalent_wavevectors": 8, "frequency_cm-1": 41, "speed_km_per_s": 3.9, "lifetime_ps": 15, "percent_of_heat": 3.4}, {"branch": 2, "at": "q = (1/9, 0, 1/3)", "equivalent_wavevectors": 8, "frequency_cm-1": 22, "speed_km_per_s": 2.4, "lifetime_ps": 39, "percent_of_heat": 3.4}, {"branch": 1, "at": "q = (1/9, 0, 0)", "equivalent_wavevectors": 4, "frequency_cm-1": 18, "speed_km_per_s": 2.4, "lifetime_ps": 71, "percent_of_heat": 3.3}, {"branch": 1, "at": "q = (1/9, 0, 1/3)", "equivalent_wavevectors": 8, "frequency_cm-1": 20, "speed_km_per_s": 2.3, "lifetime_ps": 34, "percent_of_heat": 2.6}, {"branch": 1, "at": "q = (1/9, 0, 2/3)", "equivalent_wavevectors": 8, "frequency_cm-1": 24, "speed_km_per_s": 2.3, "lifetime_ps": 39, "percent_of_heat": 2.3}, {"branch": 2, "at": "q = (1/9, 0, 0)", "equivalent_wavevectors": 4, "frequency_cm-1": 21, "speed_km_per_s": 2.4, "lifetime_ps": 41, "percent_of_heat": 2.1}, {"branch": 4, "at": "q = (1/9, 0, 0)", "equivalent_wavevectors": 4, "frequency_cm-1": 40, "speed_km_per_s": 4.0, "lifetime_ps": 16, "percent_of_heat": 2.1}, {"branch": 1, "at": "q = (1/9, 1/9, 1/3)", "equivalent_wavevectors": 8, "frequency_cm-1": 28, "speed_km_per_s": 2.3, "lifetime_ps": 25, "percent_of_heat": 1.6}], "heat_capacity_weighted_anharmonic_linewidth_percent_of_frequency": 2.9, "cubic_forces_at_classical_thermal_displacements_percent_of_harmonic": 20, "four_phonon_percent_of_heat_carrying_phonons_scattering": 6, "tunnelling_percent_of_conductivity": 8}, "structure": {"cell": {"a": 4.44, "c": 32.779}, "sites": [["Cs", "4e", 0, 0, 0.2919], ["Cs", "4e", 0, 0, 0.4319], ["Pa", "2a", 0, 0, 0], ["Pa", "4e", 0, 0, 0.1354], ["O", "4c", 0, 0.5, 0], ["O", "4e", 0, 0, 0.0663], ["O", "4e", 0, 0, 0.1962], ["O", "8g", 0, 0.5, 0.1353]], "relaxed_in": "r²SCAN", "starting_structure": "a calculated one from the Alexandria database"}, "ground_state": {"method": "r²SCAN", "program": "dft", "energy_above_hull_meV_per_atom": 24, "magnetic_order": "none"}, "notes_on_the_results": {"notes": ["The conductivity would be 7% higher without four-phonon scattering, and 1% lower in the relaxation-time approximation.", "Our own correction for the longest sound waves, which phono3py's mesh samples poorly, gives 9% of the conductivity.", "The grains' walls are taken to scatter every phonon. The conductivity in grains includes 0.25 W/(m K) of tunnelling, which was calculated again with the walls' scattering added to the modes' widths. The values by axis within one grain include tunnelling.", "Tunnelling isn't calculated again for the mean values without four-phonon scattering and with one isotope of each element, but is held at 0.25 W/(m K).", "By the fitted force constants, the lowest optical mode at Γ is 35 cm⁻¹, moving the atoms mostly perpendicular to c, with 49% of its kinetic energy on Pa (49% on Pa2), 41% on Cs (31% on Cs1) and 11% on O; and the lowest mode of the waves that double the cell, at the zone-boundary point q = (0, 0, 1), is 12 cm⁻¹, moving the atoms mostly perpendicular to c, with 54% of its kinetic energy on Pa (34% on Pa2 and 20% on Pa1), 34% on Cs (22% on Cs2 and 12% on Cs1) and 12% on O. Under 40 cm⁻¹ the fit can be off by tens of cm⁻¹, and can hide a weak instability. A mode can be low because its atoms are heavy, so these shares needn't show which atom is held most loosely.", "A separate calculation of its harmonic spectrum, by frozen waves, found no imaginary mode at its own wavevectors.", "The remaining notes are on the crystal's structure and ground state.", "By the formula's charges, its anions' p bands have holes, which r²SCAN tends to spread too far. A real crystal would probably trap those, on single anions or between two, and so have a gap.", "Spin–orbit coupling takes the ground state's density of states at the Fermi level from 0.39 to 0.25 per eV per atom."]}, "run_times": {"this_property": ["Drawing of randomly displaced supercells: 1 s on 4 vCPUs (AMD EPYC).", "r²SCAN single point, 72 runs: from 18 s (51 atoms, 24 k-points) to 3.8 min (85 atoms, 24 k-points) on 16 vCPUs, summing to 97 min.", "phono3py and FourPhonon, phonon Boltzmann transport with three-phonon scattering and randomly sampled four-phonon processes, after a fit of force constants to given forces (17 atoms, 486 three-phonon q-points): 6.2 min on 16 vCPUs (AMD EPYC).", "Together these used 27 vCPU-hours."]}}